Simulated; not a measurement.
{"formula": "Hf2CBi", "space_group": "P6_3/mmc", "property": "optical response and colour of a metal", "method": {"name": "r²SCAN", "program": "dft", "known_error": "In our tests on 21 metals, its reflectance near 633 nm missed the measured one by 4 percentage points in the median, but by 19 to 28 in copper, TiN and AuAl₂, and in an earlier test by 38 in VN."}, "notes": ["The spectrum is that of independent particles, without local fields or spin–orbit coupling. The free electrons' damping isn't calculated, but taken as 0.1 eV. The transitions between bands are smeared by 0.1 eV, and their lifetimes, which would smooth peaks and dips, are left out.", "A reflectance is a flat surface's at normal incidence, and the colour is that of its mirror reflection in daylight. They and ε are means over polarisations. The film is free-standing and has that mean ε, and the sunlight is AM1.5G. The sphere is far smaller than the wavelength, and a value for a range is a mean over photon energy.", "The lowest plasmon is taken as the first energy at which ε₁ rises through zero with an ε₂ under 2, or under 5 if that zero is sharp. The strongest peak of energy loss can lie far higher. Over 8 eV ε₁ often grazes zero, so the plasmon can be many eV wide, and another zero could have counted. Its energy hasn't been tested against measurement."], "structure": {"cell": {"a": 3.443, "c": 14.135}, "sites": [["Hf", "4f", "1/3", "2/3", 0.5824], ["C", "2a", 0, 0, 0], ["Bi", "2c", "1/3", "2/3", 0.25]], "relaxed_in": "r²SCAN", "starting_structure": "a calculated one, made by putting other elements into a structure from the Materials Project or the Crystallography Open Database and relaxing it with the learned potential PET-OMat"}, "values": {"unscreened_plasma_energy_of_free_electrons_eV": 5.71, "least_unscreened_plasma_energy_over_polarisations_eV": 3.52, "polarisation_of_plasmon_and_onset": "across c", "lowest_plasmon_eV": 18.63, "interband_onset_eV": null, "reflectance_percent": {"450 nm": 49, "550 nm": 52, "633 nm": 55, "650 nm": 56}, "permittivity_at_633_nm": {"ε1": -3.6, "ε2": 16}, "interband_ε2": {"0.5 eV": 38, "0.75 eV": 34, "1 eV": 25, "1.25 eV": 23, "1.5 eV": 22, "2 eV": 15, "3 eV": 10, "5 eV": 13}, "plasmonic_quality_−ε1/ε2_at_633_nm": 0.22, "colour_CIELAB": {"L*": 78, "a*": -1, "b*": 3, "C*": 4}, "sunlight_absorbed_by_an_opaque_piece_percent": 40, "daylight_through_a_10_nm_film_percent": 30, "width_of_hyperbolic_range_eV": 0.0, "absorption_of_a_small_sphere_in_water_um2_per_um3": {"400 to 700 nm": 19, "700 to 1350 nm": 5.2}, "mean_interband_ε2_from_800_to_2500_nm": 28}, "ground_state": {"method": "r²SCAN", "program": "dft", "energy_above_hull_meV_per_atom": 28, "magnetic_order": "none"}, "notes_on_the_results": {"notes": ["The free electrons' plasma energy is 5.71 eV (6.5 across c and 3.5 along c). The plasmon is given for light polarised across c, where the crystal conducts best. That polarisation's ε₁ first rises through zero at 3.01 eV, but with an ε₂ of 8.5 that is too damped to count as a plasmon. The lowest zero that is sharp, or has little loss, is the plasmon at 18.63 eV.", "Up to 8 eV, the mean ε₂ of the transitions between bands has a local peak of 14 at 4.8 eV. For light polarised across c, the ε₂ of the transitions between bands is already over 1 at 0.3 eV, the lowest energy that is looked at, so no onset is given. A clear window, in which it stays under 1 just above the plasmon, is looked for only where the plasmon lies under 5 eV.", "At 633 nm, by axis, ε is −6.5 + 17i across c and 2.4 + 14i along c. Depending on the polarisation, it reflects 60% across c and 45% along c, a contrast of 14 points by the unrounded values.", "The absorption of a small sphere of it in water has no strong, clear peak between 0.5 and 5 eV, but rises to 41 μm² per μm³ by 5 eV. The sphere's plasmon needs ε₁ near −3.5 and a small ε₂.", "From 0.93 eV to 3.00 eV, ε₁ is negative for one polarisation and positive for another, and that is the widest of several such stretches. But to count as hyperbolic it has to be larger in size than ε₂ in both, and no such range is 0.05 eV wide. Within that stretch it comes nearest at 2.56 eV, where ε is −6.0 + 11i across c and 11 + 14i along c."]}, "run_times": {"this_property": ["r²SCAN single point with independent-particle optics (8 atoms, 507 k-points, 136 bands, k·p interpolation between the k-points): 86 s on 4 vCPUs (AMD EPYC)."]}}